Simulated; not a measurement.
{"formula": "Ti7Se12", "space_group": "P-1", "property": "relaxed structure and formation energy", "method": {"name": "r²SCAN", "program": "dft", "known_error": "On compounds other than oxides and halides in our tests, it missed measured formation enthalpies by 0.06 eV per atom and volumes by 1.6% on average. Its competing phases and elements may have used any of our builds. Put on one zero, their energies agreed within 0.13 meV per atom in nine of ten, but about one magnetic run in fifty ended in another state."}, "notes": ["A learned potential took the relaxation's first steps, and DFT finished it. No distortion of lower symmetry was looked for, except any that an order of spins or orbitals brings, so the crystal may be unstable against one.", "The hull is built from a list of measured and predicted phases of these elements, in the same method. Most of those were relaxed by a learned potential and then loosely by DFT, which in a few left the potential's cell as it was.", "In our tests the cohesive energies of 22 transition metals missed by 0.4 eV per atom on average, and a compound carries its elements' errors in proportion.", "The states at the Fermi level are averaged over about 0.1 eV.", "A label such as Ti1 counts that element's sites, in the structure's order.", "The formation energy is relative to ω-Ti (lower in r²SCAN than its usual form) and trigonal Se.", "Our list of phases has no other structure of this formula, so none was compared.", "Without a U, r²SCAN can turn an insulating sulfide or selenide with moments into a metal, as r²SCAN did GaV₄S₈ in our tests, though most such metals had no gap in HSE06 either.", "r²SCAN can give a metal moments that are too large, or that the real one lacks, and can choose the wrong order."], "structure": {"cell": {"a": 7.179, "b": 9.476, "c": 12.411, "alpha": 80.43, "beta": 89.83, "gamma": 79.07}, "sites": [["Ti", "1a", 0, 0, 0], ["Ti", "1d", 0.5, 0, 0], ["Ti", "2i", 0.0809, 0.6653, 0.5042], ["Ti", "2i", 0.1718, 0.3202, 0.9989], ["Ti", "2i", 0.2508, 0.9964, 0.507], ["Ti", "2i", 0.3194, 0.7236, 0.7358], ["Ti", "2i", 0.3339, 0.6701, 1.0006], ["Ti", "2i", 0.4181, 0.3353, 0.4947], ["Se", "2i", 0.0253, 0.8645, 0.6288], ["Se", "2i", 0.0623, 0.7511, 0.1232], ["Se", "2i", 0.1058, 0.5821, 0.8776], ["Se", "2i", 0.1317, 0.4758, 0.3753], ["Se", "2i", 0.1995, 0.1971, 0.6207], ["Se", "2i", 0.2296, 0.08, 0.1239], ["Se", "2i", 0.2712, 0.9183, 0.8722], ["Se", "2i", 0.2986, 0.8025, 0.3842], ["Se", "2i", 0.3692, 0.5172, 0.6296], ["Se", "2i", 0.396, 0.4156, 0.1262], ["Se", "2i", 0.4392, 0.2491, 0.8758], ["Se", "2i", 0.4584, 0.1357, 0.3717]], "relaxed_in": "r²SCAN", "before_relaxation": {"source": "a guess, made by putting other elements into another crystal's structure, and relaxing or resizing it with learned potentials", "space_group": "P-1", "cell": {"a": 7.155, "b": 9.448, "c": 12.414, "alpha": 80.45, "beta": 89.86, "gamma": 79.07}, "sites": [["Ti", "1a", 0, 0, 0], ["Ti", "1d", 0.5, 0, 0], ["Ti", "2i", 0.0802, 0.6658, 0.5028], ["Ti", "2i", 0.1713, 0.3219, 0.999], ["Ti", "2i", 0.2508, 0.9952, 0.5048], ["Ti", "2i", 0.3189, 0.7246, 0.7345], ["Ti", "2i", 0.3342, 0.6682, 0.9996], ["Ti", "2i", 0.4188, 0.3312, 0.4956], ["Se", "2i", 0.0253, 0.8649, 0.6299], ["Se", "2i", 0.0624, 0.7504, 0.1232], ["Se", "2i", 0.1051, 0.5819, 0.8752], ["Se", "2i", 0.1322, 0.476, 0.3757], ["Se", "2i", 0.2005, 0.1966, 0.6208], ["Se", "2i", 0.2298, 0.0791, 0.1235], ["Se", "2i", 0.2709, 0.9178, 0.8708], ["Se", "2i", 0.2992, 0.8029, 0.3812], ["Se", "2i", 0.3702, 0.5176, 0.6297], ["Se", "2i", 0.3958, 0.415, 0.1285], ["Se", "2i", 0.4394, 0.2486, 0.8763], ["Se", "2i", 0.4585, 0.1346, 0.3705]]}}, "values": {"formation_energy_eV_per_atom": -1.328, "energy_above_hull_meV_per_atom": 7, "cohesive_energy_eV_per_atom": 4.65, "band_gap_eV": 0.0, "states_at_fermi_level_per_eV_per_atom": 0.4, "unenhanced_sommerfeld_coefficient_mJ_per_K2_per_mol_of_atoms": 0.94, "density_g_per_cm3": 5.21, "volume_Å3_per_atom": 21.5, "magnetic_order": "antiferromagnetic", "kind_of_order_is_decided_in_this_method": true, "net_moment_μB_per_formula_unit": 0.0, "dimensions_of_bonding": 3, "is_polar": false, "nearest_neighbours_Å": {"Ti–Se": 2.5}, "neighbours": {"Ti1, Ti2, Ti3, Ti4, Ti5 and Ti8": "6 Se at 2.50 to 2.64 Å [TiSe₆ octahedron, angles 84 to 95°]", "Ti6 and Ti7": "6 Se at 2.51 to 2.69 Å and 1 Ti at 3.24 Å [TiSe₆ octahedron, angles 84 to 96°]", "Se1, Se9 and Se12": "4 Ti at 2.51 to 2.62 Å", "Se2, Se4, Se5, Se6, Se8 and Se11": "3 Ti at 2.50 to 2.59 Å", "Se3 and Se10": "4 Ti at 2.58 to 2.69 Å", "Se7": "4 Ti (1 at 2.57, 2 at 2.59 and 1 at 2.68 Å)"}, "lowest_mixture_of_other_formulas": [{"formula": "Ti5Se8", "space_group": "C2/m", "share_of_atoms": 0.513, "formation_energy_eV_per_atom": -1.353, "structure_is_by_analogy": true}, {"formula": "Ti13Se24", "space_group": "P-1", "share_of_atoms": 0.487, "formation_energy_eV_per_atom": -1.317, "structure_is_by_analogy": true}], "energy_above_that_mixture_meV_per_atom": 7}, "notes_on_the_results": {"notes": ["Through its 6 Se, each Ti shares a face with 0 to 1 Ti, edges with 3 to 7 Ti, and corners with 0 to 9 Ti (Ti–Se–Ti 131 to 172°).", "The relaxed crystal is itself among the listed phases, one built by analogy with a form of Ti₇S₁₂."]}, "run_times": {"relaxation_and_ground_state": ["The learned potential PET-MAD, first guess at the structure, which DFT may not use (38 atoms): 15 s on 4 vCPUs (AMD EPYC).", "r²SCAN single point, 35 runs: from 34 s (38 atoms, 72 k-points, light settings) to 5.3 min (76 atoms, 36 k-points, spin-polarised, light settings) on 16 vCPUs (AMD EPYC), summing to 1.7 h.", "r²SCAN relaxation, 3 runs (spin-polarised): from 3.6 min (38 atoms, 60 k-points, 5 steps) to 6.5 min (38 atoms, 60 k-points, 6 steps) on 16 vCPUs (AMD EPYC), summing to 15 min.", "r²SCAN single point, 8 runs (76 atoms, 36 k-points, spin-polarised, light settings): 16 to 47 min each on 16 vCPUs (AMD EPYC), summing to 3.6 h.", "r²SCAN single point with band energies (76 atoms, 60 k-points, bands at 101 k-points, spin-polarised): 10 min on 16 vCPUs (AMD EPYC).", "Together these used 91 vCPU-hours."]}}